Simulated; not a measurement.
{"formula": "TiTaPd2", "space_group": "P4/mmm", "property": "Bader charges", "method": {"name": "r²SCAN, with Bader's analysis of the density", "program": "our DFT code", "known_error": "In our tests on over 100 crystals, our DFT code's and VASP's mean charges of an element differed by 0.01 e in the median, and by about 0.3 e at most, in perchlorates, where our DFT code's match a calculation with all the electrons."}, "notes": ["A Bader charge is not an oxidation state: in a salt it's usually smaller, and in an alloy it also counts how the atoms share the space.", "Our own script averages the atoms' charges, and gives any maximum of the density on a bond between two like atoms of a non-metal or metalloid to those atoms.", "Electrons between the atoms, as in an electride, count as an atom's unless the density has a maximum there.", "The values leave out spin–orbit coupling.", "The remaining notes are on the crystal's structure and ground state.", "r²SCAN can give a metal moments that are too large, or that the real one lacks, and can choose the wrong order."], "caution": "The crystal's structure or ground state is in some doubt; see the notes after the results.", "structure": {"cell": {"a": 2.813, "c": 7.953}, "sites": [["Ti", "1a", 0, 0, 0], ["Ta", "1b", 0, 0, 0.5], ["Pd", "2h", 0.5, 0.5, 0.2447]], "relaxed_in": "r²SCAN", "starting_structure": "a calculated one from the Alexandria database"}, "values": {"mean_charges_e": {"Ti": 1.25, "Ta": 0.93, "Pd": -1.09}, "mean_basin_volumes_Å3": {"Ti": 10.8, "Ta": 14.7, "Pd": 18.7}}, "ground_state": {"method": "r²SCAN", "program": "our DFT code", "energy_above_hull_meV_per_atom": 83, "magnetic_order": "antiferromagnetic", "kind_of_order_is_decided_in_this_method": false}, "notes_on_the_results": {"notes": ["The remaining notes are on the crystal's structure and ground state.", "The magnetic order is undecided, since the lowest states are too close to rank with confidence."]}, "run_times": {"this_property": ["Our DFT code, r²SCAN single point with Bader charges (8 atoms, 1,728 k-points, spin-polarised): 25 s on 16 vCPUs (AMD EPYC)."]}}